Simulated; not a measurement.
{"series": "Crystals in P4/nmm with 2 Cu, 2+2 Sb and 2 X in the primitive cell: Hall coefficients", "what_changes": "the element X, and at times its site or the structure's type", "about": "These values are gathered from the members' own records, and the series may have further members that aren't given here. A pair of members is compared in the methods that have both. The methods disagree on it if two put it in opposite orders, each by more than any stated margin, and it's otherwise too close to tell if one is within that margin. Signs are counted likewise. A percentage is null where the mean size is within the margin. Agreement between methods doesn't show that they're right.", "quantities": [{"quantity": "the mean weak-field Hall coefficient at 295 K, for equal mean free paths, in 1e-10 m³/C", "methods_and_checks": ["Plane-wave PAW DFT, on perfect crystals at zero pressure, some of which may really be disordered, or stable only at another pressure or temperature. The main method is r²SCAN. Every method takes the main one's 0 K lattice. The transport is semiclassical, and the scattering isn't calculated: all states are assumed to have equal paths. The mean is a third of the Hall tensor's trace, and is negative for electrons. Our Hall coefficients missed their lab check, which was fixed beforehand for equal paths. In 15 nonmagnetic compounds at room temperature, two of them silicides and none an aluminide, the main method's differed from the measured ones by a median 59%, with one sign wrong, and 5 of 14 elements' signs were wrong too. For equal times the compounds' differed by 57%, with no sign wrong. With the phonons' own scattering they differed by 39%, with no sign wrong, in the 14 that gave a value. Most of the measurements are of films or were read off figures, and three doubtful ones were left out. Other studies of three of our worst misses, which we looked for only afterwards, differ from those used by up to tenfold and lie nearer to ours, so these figures may overstate our errors up to twofold."], "members": [{"member": "YCuSb2 (P4/nmm)", "note": "The mean Hall coefficient's sign depends on the scattering: r²SCAN's for equal paths is the opposite of that for equal times, and so may be wrong. In r²SCAN its bands' parts of the mean Hall coefficient for equal paths nearly cancel, so unequal scattering could change even its sign. In r²SCAN its ρλ differs 3.9-fold between directions, so a polycrystal's Hall coefficient can lie far from this mean.", "r²SCAN": 2.24, "PBEsol": 2.16, "LAK": 2.48, "HSE06": 1.91, "r²SCAN with spin–orbit coupling": -0.318}, {"member": "LaCuSb2 (P4/nmm)", "note": "Dispersion may matter to its structure, and was left out, so any weakly bound layers or chains may lie too far apart. The mean Hall coefficient's sign depends on the scattering: r²SCAN's for equal paths is the opposite of that for equal times, and so may be wrong. In r²SCAN its ρλ differs 8.1-fold between directions, so a polycrystal's Hall coefficient can lie far from this mean.", "r²SCAN": 9.12, "PBEsol": 9.33, "LAK": 9.97, "HSE06": 9.04, "r²SCAN with spin–orbit coupling": 7.82}, {"member": "LuCuSb2 (P4/nmm)", "note": "The mean Hall coefficient's sign depends on the scattering: r²SCAN's for equal paths is the opposite of that for equal times, and so may be wrong. In r²SCAN its bands' parts of the mean Hall coefficient for equal paths nearly cancel, so unequal scattering could change even its sign. In r²SCAN its ρλ differs 2.9-fold between directions, so a polycrystal's Hall coefficient can lie far from this mean. In r²SCAN and PBEsol the Hall tensor's terms change sharply with energy, which our row of energies may not resolve, so at 295 K it may be 10% off or more.", "r²SCAN": 0.076, "PBEsol": 0.365, "LAK": 0.411, "HSE06": -0.092, "r²SCAN with spin–orbit coupling": -2.25}], "agreement": {"margin": 0.05, "all methods": {"on_each_member's_sign": {"agree": 1, "disagree": 2}, "on_each_pair's_order": {"agree": 3, "disagree": 0}}, "PBEsol against r²SCAN": {"on_each_member's_sign": {"agree": 3, "disagree": 0}, "on_each_pair's_order": {"agree": 3, "disagree": 0}, "mean_difference": 0.14, "mean_absolute_difference_as_percent_of_the_mean_size": 5.1, "mean_absolute_difference_in_changes_between_members_as_percent_of_their_mean_size": 4.1}, "LAK against r²SCAN": {"on_each_member's_sign": {"agree": 3, "disagree": 0}, "on_each_pair's_order": {"agree": 3, "disagree": 0}, "mean_difference": 0.475, "mean_absolute_difference_as_percent_of_the_mean_size": 12.5, "mean_absolute_difference_in_changes_between_members_as_percent_of_their_mean_size": 6.7}, "HSE06 against r²SCAN": {"on_each_member's_sign": {"agree": 2, "disagree": 1}, "on_each_pair's_order": {"agree": 3, "disagree": 0}, "mean_difference": -0.193, "mean_absolute_difference_as_percent_of_the_mean_size": 5.1, "mean_absolute_difference_in_changes_between_members_as_percent_of_their_mean_size": 2.8}, "r²SCAN with spin–orbit coupling against r²SCAN": {"on_each_member's_sign": {"agree": 1, "disagree": 2}, "on_each_pair's_order": {"agree": 3, "disagree": 0}, "mean_difference": -2.06, "mean_absolute_difference_as_percent_of_the_mean_size": 54.1, "mean_absolute_difference_in_changes_between_members_as_percent_of_their_mean_size": 13.9}}}, {"quantity": "the mean weak-field Hall coefficient at 295 K, for equal relaxation times, in 1e-10 m³/C", "methods_and_checks": ["Plane-wave PAW DFT, on perfect crystals at zero pressure, some of which may really be disordered, or stable only at another pressure or temperature. The main method is r²SCAN. Every method takes the main one's 0 K lattice. The transport is semiclassical, and the scattering isn't calculated: all states are assumed to have equal times. The mean is a third of the Hall tensor's trace, and is negative for electrons. Our Hall coefficients missed their lab check, which was fixed beforehand for equal paths. In 15 nonmagnetic compounds at room temperature, two of them silicides and none an aluminide, the main method's differed from the measured ones by a median 59%, with one sign wrong, and 5 of 14 elements' signs were wrong too. For equal times the compounds' differed by 57%, with no sign wrong. With the phonons' own scattering they differed by 39%, with no sign wrong, in the 14 that gave a value. Most of the measurements are of films or were read off figures, and three doubtful ones were left out. Other studies of three of our worst misses, which we looked for only afterwards, differ from those used by up to tenfold and lie nearer to ours, so these figures may overstate our errors up to twofold."], "members": [{"member": "YCuSb2 (P4/nmm)", "note": "The mean Hall coefficient's sign depends on the scattering: r²SCAN's for equal paths is the opposite of that for equal times, and so may be wrong. In r²SCAN its bands' parts of the mean Hall coefficient for equal paths nearly cancel, so unequal scattering could change even its sign. In r²SCAN its ρλ differs 3.9-fold between directions, so a polycrystal's Hall coefficient can lie far from this mean.", "r²SCAN": -3.66, "PBEsol": -2.82, "LAK": -2.82, "HSE06": -4.45, "r²SCAN with spin–orbit coupling": -5.94}, {"member": "LaCuSb2 (P4/nmm)", "note": "Dispersion may matter to its structure, and was left out, so any weakly bound layers or chains may lie too far apart. The mean Hall coefficient's sign depends on the scattering: r²SCAN's for equal paths is the opposite of that for equal times, and so may be wrong. In r²SCAN its ρλ differs 8.1-fold between directions, so a polycrystal's Hall coefficient can lie far from this mean.", "r²SCAN": -2.4, "PBEsol": -2.15, "LAK": -1.86, "HSE06": -2.91, "r²SCAN with spin–orbit coupling": -4.95}, {"member": "LuCuSb2 (P4/nmm)", "note": "The mean Hall coefficient's sign depends on the scattering: r²SCAN's for equal paths is the opposite of that for equal times, and so may be wrong. In r²SCAN its bands' parts of the mean Hall coefficient for equal paths nearly cancel, so unequal scattering could change even its sign. In r²SCAN its ρλ differs 2.9-fold between directions, so a polycrystal's Hall coefficient can lie far from this mean. In r²SCAN and PBEsol the Hall tensor's terms change sharply with energy, which our row of energies may not resolve, so at 295 K it may be 10% off or more.", "r²SCAN": -2.99, "PBEsol": -2.53, "LAK": -2.48, "HSE06": -3.78, "r²SCAN with spin–orbit coupling": -5.43}], "agreement": {"margin": 0.05, "all methods": {"on_each_member's_sign": {"agree": 3, "disagree": 0}, "on_each_pair's_order": {"agree": 3, "disagree": 0}}, "PBEsol against r²SCAN": {"on_each_member's_sign": {"agree": 3, "disagree": 0}, "on_each_pair's_order": {"agree": 3, "disagree": 0}, "mean_difference": 0.517, "mean_absolute_difference_as_percent_of_the_mean_size": 17.1, "mean_absolute_difference_in_changes_between_members_as_percent_of_their_mean_size": 46.8}, "LAK against r²SCAN": {"on_each_member's_sign": {"agree": 3, "disagree": 0}, "on_each_pair's_order": {"agree": 3, "disagree": 0}, "mean_difference": 0.63, "mean_absolute_difference_as_percent_of_the_mean_size": 20.9, "mean_absolute_difference_in_changes_between_members_as_percent_of_their_mean_size": 26.2}, "HSE06 against r²SCAN": {"on_each_member's_sign": {"agree": 3, "disagree": 0}, "on_each_pair's_order": {"agree": 3, "disagree": 0}, "mean_difference": -0.697, "mean_absolute_difference_as_percent_of_the_mean_size": 23.1, "mean_absolute_difference_in_changes_between_members_as_percent_of_their_mean_size": 22.2}, "r²SCAN with spin–orbit coupling against r²SCAN": {"on_each_member's_sign": {"agree": 3, "disagree": 0}, "on_each_pair's_order": {"agree": 3, "disagree": 0}, "mean_difference": -2.42, "mean_absolute_difference_as_percent_of_the_mean_size": 80.3, "mean_absolute_difference_in_changes_between_members_as_percent_of_their_mean_size": 21.4}}}, {"quantity": "the transverse magnetoresistance at 295 K, in 10 T and for a path of 10 nm, in %", "methods_and_checks": ["Plane-wave PAW DFT, on perfect crystals at zero pressure, some of which may really be disordered, or stable only at another pressure or temperature. The main method is r²SCAN. Every method takes the main one's 0 K lattice. The transport is semiclassical, and the scattering isn't calculated: all states are assumed to have equal paths. It's a mean over three axes at right angles, and has no lab check."], "members": [{"member": "YCuSb2 (P4/nmm)", "r²SCAN": 2.2, "PBEsol": 2.7, "LAK": 2.3, "HSE06": 2.1, "r²SCAN with spin–orbit coupling": 2.1}, {"member": "LaCuSb2 (P4/nmm)", "note": "Dispersion may matter to its structure, and was left out, so any weakly bound layers or chains may lie too far apart.", "r²SCAN": 1.9, "PBEsol": 2.4, "LAK": 1.9, "HSE06": 1.6, "r²SCAN with spin–orbit coupling": 1.9}, {"member": "LuCuSb2 (P4/nmm)", "r²SCAN": 2.8, "PBEsol": 3.2, "LAK": 3.0, "HSE06": 2.6, "r²SCAN with spin–orbit coupling": 2.2}], "agreement": {"margin": 0.01, "all methods": {"on_each_member's_sign": {"agree": 3, "disagree": 0}, "on_each_pair's_order": {"agree": 3, "disagree": 0}}, "PBEsol against r²SCAN": {"on_each_member's_sign": {"agree": 3, "disagree": 0}, "on_each_pair's_order": {"agree": 3, "disagree": 0}, "mean_difference": 0.467, "mean_absolute_difference_as_percent_of_the_mean_size": 20.3, "mean_absolute_difference_in_changes_between_members_as_percent_of_their_mean_size": 11.1}, "LAK against r²SCAN": {"on_each_member's_sign": {"agree": 3, "disagree": 0}, "on_each_pair's_order": {"agree": 3, "disagree": 0}, "mean_difference": 0.1, "mean_absolute_difference_as_percent_of_the_mean_size": 4.3, "mean_absolute_difference_in_changes_between_members_as_percent_of_their_mean_size": 22.2}, "HSE06 against r²SCAN": {"on_each_member's_sign": {"agree": 3, "disagree": 0}, "on_each_pair's_order": {"agree": 3, "disagree": 0}, "mean_difference": -0.2, "mean_absolute_difference_as_percent_of_the_mean_size": 8.7, "mean_absolute_difference_in_changes_between_members_as_percent_of_their_mean_size": 22.2}, "r²SCAN with spin–orbit coupling against r²SCAN": {"on_each_member's_sign": {"agree": 3, "disagree": 0}, "on_each_pair's_order": {"agree": 3, "disagree": 0}, "mean_difference": -0.233, "mean_absolute_difference_as_percent_of_the_mean_size": 10.1, "mean_absolute_difference_in_changes_between_members_as_percent_of_their_mean_size": 66.7}}}]}